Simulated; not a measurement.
{"material": "amorphous SiO₂/largely crystalline HfO₂ with an oxide layer of 75% Sr and 25% Nb", "family": "dipole layers between amorphous silica and largely crystalline hafnia", "design": {"dopant": "Nb", "codopant": "Sr", "share": 75}, "added_cations_1e14_per_cm2": {"Nb": 1.81, "Sr": 5.44}, "method": "Learned potentials made this structure. NEP89 quenched the two films, and PET-MAD relaxed them, and then, with every mass set to 25 u, melted the middle of the stack at 5000 K, held it at 3200 K for 4.5 ps, cooled it to 1400 K in 9 ps and then to 100 K, and relaxed it. r²SCAN at 500 eV (PAW, Γ point, dipole correction) then relaxed it for up to 12 steps, towards 0.12 eV/Å. Atoms tagged 0 stayed where the potentials put them, and those tagged 2 moved as one body. The undoped stacks' and crystalline oxides' values were calculated beforehand in the DFT code, with the same PAW files. A threshold shift is the vacuum step of a blank, which is the same stack with a layer of HfO₂, less this stack's.", "check_against_measurements": "This method missed its check: for six elements, differences between mean shifts were 0.32 V off, where 0.25 was allowed and predicting no change gives 0.44. That supports a large change's direction, and not its size. The other quantities are unchecked. No measured shift was compared for Nb. Measured with Sr alone, in other stacks: the most negative of five caps of unknown dose (Kirsch et al., Applied Physics Letters, 2008), whose shifts were 0.25 to 0.6 V in size (Sivasubramani et al., VLSI Symposium 2007).", "limits": "There is no silicon channel, gate metal or fixed charge, and the layer was put at the interface by hand. The potentials have no explicit long-range electrostatics. PET-MAD's energies favour large dipoles more than r²SCAN's do, so it probably exaggerates differences between layers. The slab's free faces can set its gap. The melt's height is fixed by an assumed volume for each oxide, which the added thickness mostly repeats.", "note": "This is one small glass. Its step scatters from glass to glass by 0.6 to 1.2 V, depending on the layer, so only the mean of many is a prediction. A state's shares are as the DFT code divides it among the atoms, and another division would give other shares.", "zero_of_the_shifts": "The blank only adds HfO₂ to HfO₂, which should shift nothing, yet its vacuum step lies 0.26 ± 0.05 V from that of the stack with no layer, for an unknown cause. So the zero of these shifts is unsure by about that much, and those from the blank were mostly more negative than the measured ones.", "threshold_shift_of_all_cells_V": {"mean": -0.974, "standard_error": 0.083, "cells": 128, "mean_from_the_stack_with_no_layer": -0.709}, "r2SCAN": {"vacuum_step_hafnia_less_silica_eV": 0.257, "slab_gap_eV": 3.492, "highest_filled_state_shares": {"O": 0.94, "Si": 0.0, "Hf": 0.06, "Sr": 0.0, "Nb": 0.0}, "lowest_empty_state_shares": {"O": 0.35, "Si": 0.01, "Hf": 0.05, "Sr": 0.01, "Nb": 0.58}, "threshold_shift_V": -2.18, "largest_force_left_eV_per_angstrom": 0.163, "dopants": {"Nb": {"effective_coordination_number": 4.52, "oxygen_bond_angstrom": 1.9, "share_of_its_oxygens_on_Si": 0.3, "share_of_its_oxygens_on_Hf": 0.6}, "Sr": {"effective_coordination_number": 5.25, "oxygen_bond_angstrom": 2.51, "share_of_its_oxygens_on_Si": 0.68, "share_of_its_oxygens_on_Hf": 0.39}}, "Si_O_Si_bridges": 40, "oxygens_on_one_Si": 16, "O_O_bonds": 0}, "structure_from_the_learned_potentials": {"cell_angstrom": [10.5, 10.5, 29.0], "elements": "O O O O O Si O Si O O O O Si O Si O Si O Si O O O O Si O Si Si Si O Si O O O Si O Si Si O Si Si O O Si O O Si O Si O O O O O O O Si Si O O O O Si O O O O O O Si O O Si O O O O Hf O Hf Hf Hf Hf O O O O O O O Hf O O O O O O Hf O Hf Hf O O O O O O Hf O O O O Hf O Hf O O O Hf O Hf O O O O Hf O O O O O Hf Hf Hf O O Hf Hf O O Hf O Hf Hf Hf O Sr Sr O O Nb Sr O Sr O O O O O Sr O Nb O Sr", "tags": "1110100010101001100111111110100100011111110100100011001110100000010000101121112222212122212111212212111121221121212122222211221222121111121121121111111111111111111", "positions_angstrom": [[3.036, 3.267, 12.093], [2.577, 7.569, 9.643], [5.996, 7.995, 11.358], [7.817, 4.798, 7.897], [10.349, 3.429, 11.924], [1.522, 1.25, 6.146], [5.402, 3.393, 7.64], [4.64, 0.647, 6.278], [7.911, 1.274, 13.759], [2.52, 8.545, 5.326], [4.18, 4.419, 9.753], [1.077, 5.396, 6.627], [4.359, 0.532, 9.327], [9.558, 6.74, 7.858], [8.636, 4.002, 6.741], [9.74, 0.971, 9.382], [3.756, 10.474, 13.714], [3.071, 0.876, 6.032], [10.462, 2.067, 8.5], [5.111, 9.792, 13.017], [2.571, 10.446, 12.66], [7.744, 6.899, 9.711], [4.167, 1.548, 14.029], [0.218, 4.302, 10.576], [8.581, 9.1, 13.983], [1.767, 7.069, 10.995], [5.933, 9.58, 11.651], [1.106, 8.886, 6.044], [3.828, 1.916, 9.962], [4.436, 5.568, 5.645], [0.708, 10.421, 5.584], [0.754, 3.118, 9.562], [4.964, 9.688, 5.644], [10.241, 6.297, 6.439], [1.336, 2.779, 5.541], [8.467, 10.415, 13.06], [4.174, 3.227, 10.861], [8.341, 7.185, 12.249], [4.264, 2.973, 13.257], [8.526, 7.426, 13.88], [2.698, 7.092, 12.297], [9.385, 4.943, 9.93], [2.011, 4.146, 6.173], [0.544, 8.119, 11.152], [1.316, 8.785, 7.67], [4.153, 4.334, 8.125], [7.157, 9.947, 18.184], [5.995, 3.208, 6.116], [0.04, 7.7, 5.661], [4.352, 5.691, 7.266], [1.279, 5.495, 10.723], [9.992, 7.002, 14.415], [7.597, 3.036, 6.01], [9.241, 5.176, 5.772], [2.955, 10.198, 9.279], [5.937, 10.139, 17.052], [7.102, 6.745, 11.257], [9.753, 3.099, 7.482], [7.49, 10.053, 11.775], [5.626, 4.54, 5.251], [3.855, 8.33, 7.565], [4.02, 8.399, 5.936], [4.667, 7.1, 5.2], [5.421, 1.825, 5.512], [1.115, 1.322, 7.692], [5.393, 10.338, 10.331], [2.792, 3.655, 7.526], [5.012, 0.698, 7.862], [2.661, 8.774, 8.588], [3.067, 4.83, 5.131], [5.345, 2.91, 11.965], [8.626, 5.834, 8.827], [7.023, 5.193, 17.324], [3.92, 1.815, 18.985], [2.248, 2.107, 23.867], [8.69, 0.61, 20.046], [2.953, 8.542, 16.783], [4.008, 4.814, 18.502], [7.498, 8.505, 23.44], [2.246, 5.919, 22.345], [0.497, 8.506, 23.443], [0.498, 3.255, 23.442], [7.498, 7.032, 22.052], [5.271, 8.428, 19.866], [0.497, 9.757, 21.858], [6.502, 3.248, 19.394], [0.498, 1.784, 22.053], [5.748, 7.36, 23.866], [0.498, 4.506, 21.86], [10.388, 2.954, 16.719], [9.245, 9.799, 23.814], [8.53, 2.426, 17.339], [2.02, 7.044, 15.56], [2.193, 0.322, 20.192], [9.246, 2.107, 23.866], [8.386, 3.888, 14.136], [3.998, 8.505, 23.444], [7.496, 1.782, 22.052], [4.038, 6.839, 19.338], [5.747, 5.918, 22.344], [9.052, 7.393, 16.828], [2.73, 8.571, 19.022], [5.894, 0.542, 20.227], [3.31, 9.59, 15.012], [2.247, 7.358, 23.869], [9.244, 5.476, 20.122], [5.746, 0.669, 22.342], [9.247, 7.358, 23.868], [4.195, 7.077, 17.306], [9.508, 8.559, 19.715], [3.995, 4.505, 21.861], [7.125, 7.157, 16.777], [7.497, 9.756, 21.857], [0.711, 4.908, 19.736], [3.995, 9.755, 21.859], [2.341, 6.11, 20.284], [2.245, 9.8, 23.817], [2.246, 0.67, 22.343], [0.498, 7.033, 22.054], [9.247, 0.67, 22.341], [5.747, 2.109, 23.867], [5.746, 4.55, 23.819], [5.602, 5.666, 20.258], [6.168, 1.215, 16.883], [7.497, 3.254, 23.443], [3.997, 1.783, 22.054], [10.499, 2.175, 14.776], [3.997, 7.031, 22.056], [7.495, 4.506, 21.859], [2.244, 4.55, 23.82], [7.368, 5.198, 19.346], [9.247, 5.919, 22.344], [4.146, 10.154, 19.69], [9.883, 0.384, 12.433], [2.267, 3.458, 20.124], [0.713, 9.4, 19.199], [4.373, 3.566, 19.898], [9.247, 4.548, 23.816], [0.058, 4.799, 16.045], [7.451, 1.509, 18.797], [5.748, 9.8, 23.816], [1.857, 1.965, 18.838], [7.6, 9.005, 19.892], [3.997, 3.254, 23.444], [4.479, 4.139, 14.33], [9.289, 9.218, 10.064], [1.329, 1.239, 11.213], [7.265, 6.816, 14.695], [0.95, 8.581, 17.238], [0.247, 6.714, 16.412], [6.7, 3.247, 15.79], [4.392, 9.946, 17.614], [1.166, 8.619, 13.549], [7.281, 7.216, 18.847], [1.888, 2.652, 16.94], [0.513, 0.561, 18.223], [0.944, 6.0, 18.043], [6.186, 8.877, 16.1], [2.96, 4.789, 16.372], [0.144, 3.285, 18.746], [9.353, 2.61, 13.438], [6.301, 5.49, 11.694], [4.803, 6.506, 13.254]]}, "structure_after_r2SCAN": {"cell_angstrom": [10.5, 10.5, 29.0], "elements": "O O O O O Si O Si O O O O Si O Si O Si O Si O O O O Si O Si Si Si O Si O O O Si O Si Si O Si Si O O Si O O Si O Si O O O O O O O Si Si O O O O Si O O O O O O Si O O Si O O O O Hf O Hf Hf Hf Hf O O O O O O O Hf O O O O O O Hf O Hf Hf O O O O O O Hf O O O O Hf O Hf O O O Hf O Hf O O O O Hf O O O O O Hf Hf Hf O O Hf Hf O O Hf O Hf Hf Hf O Sr Sr O O Nb Sr O Sr O O O O O Sr O Nb O Sr", "tags": "1110100010101001100111111110100100011111110100100011001110100000010000101121112222212122212111212212111121221121212122222211221222121111121121121111111111111111111", "positions_angstrom": [[3.032, 3.353, 12.05], [2.664, 7.56, 9.618], [6.005, 8.1, 11.304], [7.817, 4.798, 7.897], [10.392, 3.537, 11.879], [1.522, 1.25, 6.146], [5.402, 3.393, 7.64], [4.64, 0.647, 6.278], [8.093, 1.462, 13.34], [2.52, 8.545, 5.326], [4.19, 4.473, 9.733], [1.077, 5.396, 6.627], [4.322, 0.574, 9.315], [9.558, 6.74, 7.858], [8.636, 4.002, 6.741], [9.733, 0.99, 9.384], [3.871, 10.638, 13.56], [3.071, 0.876, 6.032], [10.462, 2.067, 8.5], [5.282, 9.996, 12.963], [2.766, 10.538, 12.424], [7.737, 6.904, 9.68], [4.178, 1.705, 13.966], [0.279, 4.341, 10.51], [8.378, 9.311, 13.906], [1.846, 7.025, 10.945], [6.019, 9.692, 11.57], [1.106, 8.886, 6.044], [3.812, 1.979, 9.92], [4.436, 5.568, 5.645], [0.708, 10.421, 5.584], [0.77, 3.13, 9.521], [4.964, 9.688, 5.644], [10.241, 6.297, 6.439], [1.336, 2.779, 5.541], [8.582, 10.494, 12.837], [4.169, 3.28, 10.832], [8.334, 7.33, 12.19], [4.275, 3.128, 13.214], [8.472, 7.656, 13.818], [2.75, 7.085, 12.259], [9.431, 4.98, 9.908], [2.011, 4.146, 6.173], [0.586, 8.011, 11.053], [1.316, 8.785, 7.67], [4.153, 4.334, 8.125], [7.113, 10.422, 18.036], [5.995, 3.208, 6.116], [0.04, 7.7, 5.661], [4.352, 5.691, 7.266], [1.406, 5.46, 10.619], [9.969, 7.292, 14.295], [7.597, 3.036, 6.01], [9.241, 5.176, 5.772], [2.932, 10.222, 9.243], [5.915, 10.605, 16.872], [7.096, 6.839, 11.231], [9.753, 3.099, 7.482], [7.578, 10.155, 11.557], [5.626, 4.54, 5.251], [3.855, 8.33, 7.565], [4.02, 8.399, 5.936], [4.667, 7.1, 5.2], [5.421, 1.825, 5.512], [1.115, 1.322, 7.692], [5.384, 10.408, 10.282], [2.792, 3.655, 7.526], [5.012, 0.698, 7.862], [2.661, 8.774, 8.588], [3.067, 4.83, 5.131], [5.354, 3.019, 11.921], [8.626, 5.834, 8.827], [6.996, 5.688, 17.268], [3.905, 2.278, 18.848], [2.234, 2.621, 23.712], [8.665, 1.131, 19.901], [2.944, 8.937, 16.653], [3.97, 5.256, 18.359], [7.484, 9.019, 23.285], [2.232, 6.432, 22.189], [0.483, 9.02, 23.287], [0.484, 3.768, 23.287], [7.484, 7.546, 21.897], [5.253, 8.908, 19.703], [0.483, 10.27, 21.702], [6.466, 3.731, 19.26], [0.484, 2.297, 21.897], [5.734, 7.874, 23.711], [0.484, 5.02, 21.704], [10.348, 3.316, 16.629], [9.231, 10.313, 23.658], [8.471, 2.923, 17.242], [1.988, 7.408, 15.451], [2.158, 0.772, 20.012], [9.232, 2.621, 23.71], [8.268, 4.226, 14.086], [3.984, 9.018, 23.288], [7.482, 2.296, 21.896], [4.02, 7.296, 19.199], [5.733, 6.432, 22.189], [9.036, 7.844, 16.67], [2.724, 9.025, 18.854], [5.876, 1.015, 20.065], [3.358, 9.778, 14.828], [2.233, 7.872, 23.713], [9.251, 5.966, 19.977], [5.732, 1.183, 22.186], [9.233, 7.872, 23.712], [4.22, 7.512, 17.163], [9.476, 9.086, 19.532], [3.981, 5.018, 21.706], [7.106, 7.642, 16.712], [7.483, 10.269, 21.701], [0.704, 5.355, 19.604], [3.981, 10.268, 21.704], [2.326, 6.582, 20.129], [2.231, 10.314, 23.661], [2.232, 1.183, 22.187], [0.484, 7.546, 21.898], [9.233, 1.184, 22.186], [5.733, 2.623, 23.712], [5.732, 5.064, 23.663], [5.576, 6.156, 20.109], [6.14, 1.676, 16.676], [7.483, 3.768, 23.287], [3.983, 2.296, 21.898], [10.409, 2.462, 14.699], [3.983, 7.545, 21.901], [7.481, 5.019, 21.704], [2.23, 5.063, 23.664], [7.361, 5.672, 19.27], [9.234, 6.433, 22.188], [4.12, 10.62, 19.525], [10.076, 0.031, 12.263], [2.252, 3.916, 20.003], [0.677, 9.89, 18.993], [4.346, 4.032, 19.772], [9.233, 5.062, 23.66], [0.012, 5.166, 15.951], [7.401, 1.978, 18.68], [5.734, 10.314, 23.66], [1.844, 2.426, 18.707], [7.559, 9.497, 19.758], [3.983, 3.768, 23.288], [4.468, 4.332, 14.248], [9.382, 9.181, 10.022], [1.32, 1.334, 11.225], [7.209, 7.055, 14.645], [0.926, 9.016, 17.075], [0.219, 7.106, 16.294], [6.605, 3.831, 15.829], [4.368, 10.4, 17.431], [1.249, 8.758, 13.365], [7.29, 7.694, 18.752], [1.876, 3.073, 16.803], [0.458, 1.06, 18.03], [0.97, 6.416, 17.892], [6.195, 9.329, 15.945], [2.89, 5.162, 16.245], [0.136, 3.736, 18.617], [9.265, 2.977, 13.396], [6.298, 5.596, 11.704], [4.854, 6.687, 13.275]]}, "run_times": ["melt and quench of 2 cells with the learned potential PET-MAD, 64 runs (163 atoms): 3,030 to 8,620 s each on 4 vCPUs (AMD EPYC, Intel Xeon).", "r²SCAN relaxation, 128 runs (163 atoms): 146 to 1,236 s each on 16 vCPUs (AMD EPYC, Intel Xeon).", "HSE06 single point, 4 runs (163 atoms): 432 to 804 s each on 16 vCPUs (AMD EPYC)."]}